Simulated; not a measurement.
{"formula": "CaCuSn", "space_group": "Pnma", "property": "electric field gradients and quadrupole couplings", "method": {"name": "r²SCAN", "program": "dft", "known_error": "In our tests on 74 crystals, 83 quadrupole couplings of various elements lay typically 10% from the measured ones, and within 25% four times in five, though small ones can be far off."}, "notes": ["The gradients are for atoms at rest. Vzz is the tensor's principal value of largest size. A coupling is the size of eQVzz/h, for the isotope's tabulated quadrupole moment Q (Stone, IAEA, INDC(NDS)-0833, 2021).", "Spin–orbit coupling is left out, which can move the gradients at and beside Sn. In our tests it moved some heavy elements' by next to nothing, and Bi's in Bi₂Se₃ by over half."], "caution": "Some of these results are doubtful; see the notes after them.", "values": {"sites": {"Ca": {"Vzz_1e21_V_per_m2": 0.56, "asymmetry": 0.27, "isotope": "43Ca", "quadrupole_coupling_size_MHz": 0.549, "highest_NQR_line_MHz": 0.117}, "Cu": {"Vzz_1e21_V_per_m2": 2.19, "asymmetry": 0.16, "Vzz_axis": "towards a neighbouring Sn", "isotope": "63Cu", "quadrupole_coupling_size_MHz": 11.7, "highest_NQR_line_MHz": 5.86}, "Sn": {"Vzz_1e21_V_per_m2": 12.5, "asymmetry": 0.11}}}, "structure": {"cell": {"a": 7.376, "b": 4.555, "c": 7.861}, "sites": [["Ca", "4c", 0.0075, 0.25, 0.2028], ["Cu", "4c", 0.3098, 0.25, 0.9155], ["Sn", "4c", 0.1926, 0.25, 0.5878]], "relaxed_in": "r²SCAN", "starting_structure": "a calculated one from the Alexandria database"}, "ground_state": {"method": "r²SCAN", "program": "dft", "energy_above_hull_meV_per_atom": 7, "magnetic_order": "none"}, "notes_on_the_results": {"notes": ["By Löwdin's projections, Cu's d orbitals hold 9.74 electrons, and dxy + dx²−y² − (dxz + dyz)/2 − dz² is −0.01, with z along the axis of Vzz. These counts move charge from anions to cations, so they compare only between sites with like neighbours, and to about 0.03 electron. A positive imbalance makes Vzz more positive, but uneven p orbitals, which aren't counted, often outweigh it.", "At Ca and Sn, a coarser mesh of k-points may change the gradient by up to a quarter, or by 0.04 × 10²¹ V/m² where it is small."]}, "run_times": {"this_property": ["r²SCAN single point with electric field gradients (12 atoms, 672 k-points): 26 s on 16 vCPUs (Intel Xeon).", "r²SCAN single point with electric field gradients (12 atoms, 320 k-points): 26 s on 4 vCPUs (AMD EPYC).", "r²SCAN single point (12 atoms, 320 k-points): 39 s on 4 vCPUs (AMD EPYC).", "Together these used 11 vCPU-minutes."]}}